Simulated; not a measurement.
{"formula": "BiAsO3", "space_group": "P2_1/m", "property": "effective masses", "method": {"name": "r²SCAN+rVV10 without spin–orbit coupling or phonons, as the bare bands' conductivity masses, averaged over each edge's carriers at 300 K", "program": "The DFT code and BoltzTraP2 26.3.1", "known_error": "Without spin–orbit coupling, masses in compounds of Tl, Pb, Bi, Po or At can be far off, and in our tests on two lead chalcogenides were about four times the measured ones or more."}, "notes": ["A carrier's mass is the harmonic mean over directions.", "The distance to the next band is the least at one k-point, among the states within 0.1 eV of the edge.", "Spin–orbit coupling on its heavy atoms can change the masses markedly.", "Coordinates of k are in the reciprocal axes of the conventional cell.", "The remaining notes are on the crystal's structure and ground state.", "The gap in r²SCAN+rVV10 is typically 20 to 30% too narrow, by our tests.", "With spin–orbit coupling a gap in r²SCAN+rVV10 is usually too narrow, so it needn't be nearer the real one than the gap without."], "structure": {"cell": {"a": 4.157, "b": 5.631, "c": 6.897, "beta": 93.56}, "sites": [["Bi", "2e", 0.1579, 0.25, 0.3219], ["As", "2e", 0.3938, 0.25, 0.8234], ["O", "2e", 0.138, 0.25, 0.0108], ["O", "4f", 0.2298, 0.0113, 0.6737]], "relaxed_in": "r²SCAN+rVV10", "starting_structure": "a calculated one from the Alexandria database"}, "values": {"electron_mass_mₑ": 0.64, "electron_masses_by_direction_mₑ": {"at 7° from a": 0.4, "at 7° from the normal to the ab plane": 0.69, "along b": 1.5}, "electron_density_of_states_mass_mₑ": 0.74, "effective_density_of_conduction_states_at_300_K_per_cm3": 1.6e+19, "conduction_bottom_at": "zone-boundary point k = (0, 0, 0.5)", "distance_to_the_next_conduction_band_eV": 1.22, "hole_mass_mₑ": 1.8, "hole_masses_by_direction_mₑ": {"along a": 0.83, "along b": 3.1, "normal to the ab plane": 6.7}, "hole_density_of_states_mass_mₑ": 2.4, "effective_density_of_valence_states_at_300_K_per_cm3": 9.3e+19, "valence_top_at": "zone-boundary point k = (0.5, 0, 0)", "distance_to_the_next_valence_band_eV": 0.33}, "ground_state": {"method": "r²SCAN+rVV10", "program": "dft", "energy_above_hull_meV_per_atom": 98, "magnetic_order": "none"}, "notes_on_the_results": {"notes": ["The remaining notes are on the crystal's structure and ground state.", "The crystal lies 98 meV per atom above another structure of this formula, one built by analogy with a form of SbAsO₃, in space group P2_1/c."]}, "run_times": {"this_property": ["r²SCAN+rVV10 single point with band energies, 5 runs (10 atoms, 60 k-points): from 5 s to 11 s (both of those: bands at 320 k-points) on 16 vCPUs, summing to 44 s.", "BoltzTraP2, band interpolation and Boltzmann transport (10 atoms, 3 bands, 615 irreducible k-points): 6 s on 4 vCPUs (AMD EPYC).", "Together these used 12 vCPU-minutes."]}}